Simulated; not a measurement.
{"formula": "Ba2ScInO6", "space_group": "Fm-3m", "property": "plasma frequency and Fermi velocity", "method": {"name": "r²SCAN", "program": "The DFT code and BoltzTraP2 26.3.1", "known_error": "In our tests on 28 metals, its plasma frequencies missed the measured ones by 13% in the median and were mostly too high, most of all in the magnets Fe and FeSn, at 1.7 and 2.6 times the measured."}, "notes": ["BoltzTraP2 interpolated the bands from 328 irreducible k-points. The sums over the Fermi surface are at 300 K, without spin–orbit coupling. The plasma frequency is Drude's, unscreened. All electrons are taken to have one mean free path λ, which isn't calculated. Correlations that make electrons heavier are left out.", "These are the figures of the magnetic order that is given, and can change much with that order.", "The remaining notes are on the crystal's structure and ground state.", "r²SCAN can give a metal moments that are too large, or that the real one lacks, and can choose the wrong order."], "caution": "The crystal's structure or ground state is in some doubt; see the notes after the results.", "values": {"plasma_frequency_eV": 2.47, "rms_fermi_velocity_1e5_m_per_s": 2.41, "resistivity_times_mean_free_path_1e-16_ohm_m2": 20.6, "spin_polarisation_of_current_percent": -100}, "structure": {"cell": {"a": 8.411}, "sites": [["Ba", "8c", 0.25, 0.25, 0.25], ["Sc", "4a", 0, 0, 0], ["In", "4b", 0.5, 0.5, 0.5], ["O", "24e", 0.2466, 0, 0]], "relaxed_in": "r²SCAN", "starting_structure": "a calculated one from the Alexandria database"}, "ground_state": {"method": "r²SCAN", "program": "dft", "energy_above_hull_meV_per_atom": 118, "magnetic_order": "ferromagnetic"}, "notes_on_the_results": {"notes": ["The mean plasma frequency is 0.00 eV for the majority spin and 2.47 eV for the minority spin, which add in squares. In these sums the two spins have 0.00 and 0.60 states per eV and atom. With one relaxation time, the current's spin polarisation is 100%, in favour of the minority spin.", "The remaining notes are on the crystal's structure and ground state.", "The crystal's carriers and moments are those of holes in its anions' p bands. A functional without exact exchange spreads such holes too far, and so can a hybrid on the same symmetric structure. A real crystal would probably trap them, on single anions or in bonds between two, and not be a magnetic metal."]}, "run_times": {"this_property": ["r²SCAN single point with band energies, 7 runs (10 atoms, 864 k-points, spin-polarised): from 8 s (bands at 29 k-points) to 24 s (bands at 320 k-points) on 16 vCPUs (AMD EPYC), summing to 2.0 min.", "BoltzTraP2, band interpolation and Boltzmann transport, 4 runs (10 atoms, 9 bands): from 5 s (29 irreducible k-points) to 7 s (328 irreducible k-points) on 4 vCPUs (AMD EPYC), summing to 23 s.", "Together these used 34 vCPU-minutes."]}}